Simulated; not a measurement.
{"material": "amorphous W₇₀B₃₀", "nominal_atomic_percent": {"B": 30, "W": 70}, "how_its_cells_were_made": "The learned potential PET-MAD-S 1.6 cooled 6 melts of about 100 atoms (starting temperature 4500 K) at 120 K/ps, with its pressure corrected to DFT's, to 45% of their starting temperature, and then to 300 K in a few ps. VASP, in r²SCAN at one k-point, without spin, then relaxed each glass's atoms and volume at 0 K. So fast a quench leaves more disorder than a real glass has, and the composition may really crystallise or unmix.", "cell": "Number 6 of 6. One cell's values scatter about the glass's.", "atoms_in_the_cell": {"B": 30, "W": 70}, "structure": {"method": "A learned potential's quench, relaxed in r²SCAN by VASP.", "cubic_cell_side_angstrom": 10.949, "positions_angstrom": {"B": [[10.02, 9.08, 8.34], [5.42, 10.21, 9.07], [4.39, 7.41, 7.75], [7.16, 7.39, 4.78], [0.3, 5.57, 0.79], [1.65, 1.75, 9.41], [8.74, 9.68, 1.21], [0.05, 7.21, 10.93], [9.33, 3.14, 10.49], [4.13, 1.42, 6.62], [9.6, 10.18, 6.99], [3.37, 3.22, 2.67], [0.61, 4.8, 8.55], [10.25, 7.82, 3.59], [1.2, 0.02, 5.2], [5.42, 6.97, 4.85], [5.4, 10.22, 6.02], [1.95, 10.8, 8.98], [8.02, 10.52, 10.84], [8.72, 0.75, 7.5], [0.11, 5.18, 4.95], [5.04, 10.23, 1.61], [3.51, 7.61, 9.38], [3.74, 0.43, 0.69], [3.88, 4.64, 10.58], [4.47, 8.47, 1.84], [7.67, 4.94, 1.98], [6.43, 2.23, 2.95], [3.28, 3.18, 6.33], [9.37, 10.56, 2.59]], "W": [[2.28, 6.77, 7.69], [0.62, 6.19, 2.92], [3.37, 10.63, 5.12], [10.43, 2.76, 8.36], [5.37, 3.26, 7.15], [6.62, 8.64, 0.97], [3.95, 9.43, 10.68], [1.51, 8.71, 3.97], [1.2, 2.75, 2.22], [8.09, 2.64, 6.41], [7.7, 4.06, 8.75], [9.77, 5.34, 10.01], [3.65, 9.55, 7.81], [9.04, 5.97, 4.2], [5.91, 8.06, 9.38], [2.79, 3.72, 8.62], [4.47, 1.27, 2.65], [10.85, 9.06, 1.67], [7.52, 3.85, 3.92], [8.21, 8.69, 3.31], [3.68, 6.85, 3.3], [1.49, 0.33, 0.27], [10.71, 7.02, 8.29], [7.83, 9.81, 8.5], [6.39, 6.55, 2.81], [4.91, 3.82, 4.31], [10.44, 1.21, 6.03], [7.49, 2.76, 1.07], [8.9, 8.04, 6.25], [0.67, 3.45, 10.63], [9.79, 1.05, 0.78], [1.17, 3.92, 6.47], [3.88, 1.04, 9.11], [7.1, 0.1, 2.24], [5.56, 3.15, 9.95], [3.29, 2.55, 0.38], [8.73, 1.51, 3.66], [0.47, 7.12, 5.66], [2.31, 4.65, 4.23], [9.13, 6.75, 1.55], [8.16, 1.47, 9.56], [1.93, 5.94, 10.09], [4.55, 6.65, 0.47], [8.96, 8.29, 10.34], [6.94, 5.48, 6.03], [2.52, 4.96, 1.46], [7.68, 10.57, 5.68], [2.89, 10.1, 2.35], [1.95, 1.23, 7.17], [5.91, 0.56, 10.81], [9.69, 4.04, 1.7], [10.16, 9.8, 4.7], [2.22, 7.85, 1.1], [9.64, 5.07, 6.84], [6.15, 8.21, 6.63], [0.98, 9.52, 6.95], [10.62, 0.2, 8.94], [7.89, 6.72, 8.31], [2.38, 2.0, 4.53], [5.84, 1.32, 4.93], [6.25, 0.89, 7.75], [5.29, 4.21, 1.71], [7.1, 5.82, 10.88], [4.05, 5.48, 6.21], [1.25, 8.77, 9.67], [5.03, 5.55, 8.8], [0.43, 0.53, 3.12], [3.52, 8.06, 5.61], [5.48, 9.3, 3.8], [10.43, 3.33, 4.21]]}}, "density": {"method": "The volume that VASP's r²SCAN gave after the learned potential's quench.", "known_error": "Against 31 measured amorphous metals it was 3% high on average, and its root-mean-square error in a change was 9%.", "g_per_cm3": 16.7}, "resistivity": {"method": "Calculated by the Kubo–Greenwood formula, in r²SCAN without spin, by our plane-wave PAW DFT code, at 500 eV on a shifted 3×3×3 mesh. The formula's delta function is broadened to a half-width of 0.1 eV at 1/e of its height. The conductivity is averaged over the axes. The structure is VASP's relaxed one, with no thermal motion, so the temperature enters only by the Fermi function. Spin–orbit coupling, localisation beyond the cell, and a real sample's impurities, voids and surfaces are left out.", "known_error": "It narrowly missed our bar on 93 measured amorphous metals with under 40% of Mn, Fe and Co. It was about 10% low on average, and the root-mean-square error of the logarithm was 26% (32% among films), against 53% for one constant. By a split made afterwards, the 71 that are based on transition metals give 21% against 28%, with 83% of clearly different pairs in the right order, where our bar is 85%. All ten that measure over 300 µΩ cm came out at 0.4 to 0.7 of that. Only one of the 93 held nitrogen, and none was a boride or phosphide of an early transition metal.", "cautions": ["Some of these results are doubtful; see the notes after them."], "at_300_k_microohm_cm": 176.0, "at_other_broadenings_microohm_cm": {"0.05 eV": 206.0, "0.2 eV": 155.0, "0.4 eV": 149.0}, "notes_on_the_results": {"cautions": ["In this cell, the program found no broadening at which the conductivity is level at 300 K.", "Among the checked alloys that were calculated at 100 to 200 µΩ cm, one constant did as well as this method (22%), so a small difference from another such alloy may not be real."]}}, "density_of_states": {"method": "Our sums over the same levels, in r²SCAN without spin, by our plane-wave PAW DFT code, each broadened by exp(−x²/s²) with s = 0.15 eV, and counting both spins.", "known_error": "It wasn't checked against measurements. A measured Sommerfeld coefficient is larger than the bare one, by the electrons' coupling to vibrations and spins.", "at_the_fermi_level_per_ev_and_atom": 0.44}, "run_times": ["r²SCAN ground state and Kubo–Greenwood sums in our DFT code (100 atoms): 142 s on 16 vCPUs (AMD EPYC)."]}